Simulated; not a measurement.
{"formula": "Ag3Sn4Se8", "space_group": "C2/m", "property": "plasma frequency and Fermi velocity", "method": {"name": "r²SCAN+rVV10", "program": "The DFT code and BoltzTraP2 26.3.1", "known_error": "In our tests on 28 metals, its plasma frequencies missed the measured ones by 13% in the median and were mostly too high, most of all in the magnets Fe and FeSn, at 1.7 and 2.6 times the measured."}, "notes": ["BoltzTraP2 interpolated the bands from 1233 irreducible k-points. The sums over the Fermi surface are at 300 K, without spin–orbit coupling. The plasma frequency is Drude's, unscreened. All electrons are taken to have one mean free path λ, which isn't calculated. Correlations that make electrons heavier are left out."], "values": {"plasma_frequency_eV": 3.64, "rms_fermi_velocity_1e5_m_per_s": 5.95, "resistivity_times_mean_free_path_1e-16_ohm_m2": 22.7, "lowest_plasma_frequency_eV": 3.49, "highest_plasma_frequency_eV": 3.78, "resistivity_times_mean_free_path_along_best_axis_1e-16_ohm_m2": 21.3, "resistivity_times_mean_free_path_along_worst_axis_1e-16_ohm_m2": 24.0}, "structure": {"cell": {"a": 11.267, "b": 11.316, "c": 7.931, "beta": 134.72}, "sites": [["Ag", "2a", 0, 0, 0], ["Ag", "4e", 0.25, 0.25, 0], ["Sn", "2b", 0, 0.5, 0], ["Sn", "2d", 0, 0.5, 0.5], ["Sn", "4f", 0.25, 0.25, 0.5], ["Se", "4g", 0, 0.2483, 0], ["Se", "4h", 0, 0.2565, 0.5], ["Se", "4i", 0.2471, 0, 0.4938], ["Se", "4i", 0.2597, 0, 0.0227]], "relaxed_in": "r²SCAN+rVV10", "starting_structure": "a calculated one from the Alexandria database"}, "ground_state": {"method": "r²SCAN+rVV10", "program": "dft", "energy_above_hull_meV_per_atom": 39, "magnetic_order": "none"}, "notes_on_the_results": {"notes": ["The plasma frequency is 3.78 eV at 6° from c, 3.65 at 6° from the normal to the bc plane and 3.49 along b, with a root mean square of 3.64. On their own k-mesh, these sums have 0.34 states per eV and atom at the Fermi level.", "The resistivity times λ is 21.3 × 10⁻¹⁶ Ω m² at 4° from c, 22.9 at 4° from the normal to the bc plane and 24.0 along b, with a harmonic mean of 22.7."]}, "run_times": {"this_property": ["r²SCAN+rVV10 single point with band energies, 8 runs (15 atoms, 5×5×5 k-mesh): from 25 s (bands at 60 k-points) to 85 s (bands at 616 k-points) on 16 vCPUs, summing to 7.8 min.", "BoltzTraP2, band interpolation and Boltzmann transport, 4 runs (15 atoms, 5 bands): from 3 s (60 irreducible k-points) to 9 s (1,233 irreducible k-points) on 4 vCPUs (AMD EPYC), summing to 20 s.", "Together these used 2.1 vCPU-hours."]}}